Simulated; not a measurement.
{"step": "Ru(C2H5)(CO)* → Ru(CO)* + C2H5*", "face": "Ru(0001)", "about": "Part of a network of reactions for the thermal atomic layer deposition of Ru on itself. The slab was cut from the crystal at rev-vdW-DF2's lattice (a = 2.711, c = 4.276 Å), and is 6.4 Å thick, with its lowest 50% of atoms held. In rev-vdW-DF2's tests of this slab with Cl, CO and an adatom, a finer k-mesh than the energies' moved an energy of adsorption by up to 0.01 eV (0.5%), a wider cell (where the site was the same) by 0.01 eV (0.6%), and more held layers by 0.07 eV (3.3%), where the percentages are of those energies' mean size.", "method": "Plane-wave PAW DFT in our DFT code. rev-vdW-DF2 made the structures and vibrations, from starts that learned potentials proposed, and r²SCAN+rVV10, optB88-vdW and RPBE are single points on those structures. optB88-vdW is close kin to rev-vdW-DF2, so their agreement shows little, and RPBE has no dispersion, so it binds large fragments too weakly. A star marks what is adsorbed. Each fragment is alone in its cell on a clean face, where a film that grows is crowded and rough. Energies are electronic, with no zero-point energy unless they say so. The slab is Ru64, with its lowest 32 atoms held, in a cell of 1.02 nm² by 25 Å, with a dipole correction. Its k-mesh is 2×2 shifted for structures and 3×3 shifted for energies, which are extrapolated from a Gaussian smearing of 0.2 eV. Each energy had a search for lower electronic states. rev-vdW-DF2's also tested for a magnet, and the other methods have spin only where it found one. Wavenumbers are with the slab held still, so by the reduced mass the stretch of a bond to one of its atoms is too low, by up to about half where that atom is much the lighter. Reactants and products are each at their lowest found, and apart, from runs that aren't among those timed here. Atoms count as bonded within 1.22 times the sum of their covalent radii plus 0.1 Å, and hollows of different stacking aren't told apart.", "search": "The learned potential PET-MAD began 18 scans and 40 guesses with the bonds half made, and refined the lowest, which it also tried at 24 other places. Another learned potential climbed from 32 copies of the lowest tops. DFT tried 4 of the lowest paths, and a lower one may exist. Moves between sites and conformers are taken to be faster than the step. One calculator jumped between all these structures, which is the likely cause of any warning on its trajectory's energy.", "known_errors": ["Against 15 barriers of small molecules on Ru, Rh, Ir and NiAl, derived from measurements (three are those of functionals that match molecular beams, one of them RPBE), the mean absolute error was 0.41 eV (46% of the mean size) in rev-vdW-DF2, 0.50 (55%) in r²SCAN+rVV10, 0.35 (39%) in optB88-vdW and 0.16 (18%) in RPBE. On average rev-vdW-DF2 put the 7 from the gas 0.56 eV (77%) too low, the 5 splittings on the surface 0.29 eV (31%) too low and the 3 recombinations 0.28 eV (22%) too high. In rev-vdW-DF2, 29 differences between them of over 0.2 eV (0.87 on average) were 58% off, and 86% had the right sign. So rev-vdW-DF2 missed our pass mark (0.2 eV and 25%, with differences under 50% off and 85% right in sign). RPBE met it. Trends between faces are barely tested. No measured case had a halogen, a precursor or a large ligand, or was on Mo or a silicide.", "In all 26 whole reactions that were checked against tabulated enthalpies (of metal halides, carbonyls and RuO₄), all four methods put the way from the gaseous precursor to the film too far uphill, by a mean 1.6 to 1.9 eV a molecule (47% to 57% of the mean size). Their spread doesn't show this error, and how it's shared among the steps is unknown.", "A random 162 steps were searched again on PET-MAD alone, about three times as hard and from another seed. In rev-vdW-DF2 its top was over 0.1 eV lower (about 14% of a typical barrier) in 24, and that much higher in 11. Only 10 of the lower ones were converged saddles that lead to the products, and those were at most 0.5 eV lower.", "As a test of the program alone, VASP made r²SCAN+rVV10 single points on the same structures for 1099 steps of smaller fragments without spin. Its barriers differed from our DFT code's by a mean 0.004 eV (0.6% of their mean size), and by at most 0.03."], "outcome": "The top is a saddle that was converged on DFT's forces, with a negative curvature along its mode. DFT relaxations from its two sides gave the structures before and after it. Those could stop at 0.05 eV/Å, so either may be a shelf and no true minimum.", "top_above_the_reactants_eV": {"r²SCAN+rVV10": 0.6, "optB88-vdW": 0.54, "RPBE": 0.7}, "reaction_energy_eV": {"rev-vdW-DF2": 0.2, "r²SCAN+rVV10": 0.22, "optB88-vdW": 0.23, "RPBE": 0.33, "range": "0.13 eV, 53% of their mean size (0.03 eV without RPBE)", "signs": "agree"}, "rates": {"about": "By transition-state theory, at kT/h over the highest in free energy of the top and the two sides, with no tunnelling, diffusion or count of equivalent paths. Where two fragments meet, a constant is per site, and is to be multiplied by both coverages. The adsorbate's atoms vibrate harmonically on a rigid slab, with imaginary modes and those under 50 cm⁻¹ raised to that, which understates the entropy of what is loosely bound.", "°C": [200, 300, 400], "forward": {"rev-vdW-DF2_zero_point_change_to_the_top_eV": -0.05, "rev-vdW-DF2_prefactor_over_the_top_at_300_°C_per_s": "7.3e+12", "log10_rate_constant_per_s": {"rev-vdW-DF2": [7.0, 8.1, 8.8], "r²SCAN+rVV10": [7.0, 8.0, 8.8], "optB88-vdW": [7.5, 8.5, 9.2], "RPBE": [5.8, 7.1, 8.0], "range": [1.7, 1.4, 1.2], "range_without_RPBE": [0.5, 0.5, 0.4]}}, "backward": {"rev-vdW-DF2_zero_point_change_to_the_top_eV": -0.03, "rev-vdW-DF2_prefactor_over_the_top_at_300_°C_per_s": "1.1e+13", "log10_rate_constant_per_s": {"rev-vdW-DF2": [9.1, 9.8, 10.3], "r²SCAN+rVV10": [9.3, 9.9, 10.4], "optB88-vdW": [9.9, 10.5, 10.9], "RPBE": [9.3, 10.0, 10.5], "range": [0.8, 0.7, 0.6], "range_without_RPBE": [0.8, 0.7, 0.6]}}}, "in_rev-vdW-DF2": {"apart": {"Ru(C2H5)(CO)*": "Ru to 4 Ru; C to 3 Ru; O to 1 Ru", "Ru(CO)*": "Ru to 3 Ru; C to 1 Ru", "C2H5*": "C to 3 Ru; H to 1 Ru (×2)"}, "along_the_path": {"before": {"eV_against_the_top_on_the_structures_mesh": -0.18, "parting_Ru1–C2_Å": 2.29, "bonded": "Ru to 3 Ru; C to 1 Ru"}, "top": {"eV_against_the_top_on_the_structures_mesh": 0.0, "parting_Ru1–C2_Å": 2.78, "bonded": "Ru to 3 Ru; C to 1 Ru"}, "after": {"eV_against_the_top_on_the_structures_mesh": -0.01, "parting_Ru1–C2_Å": 3.02, "bonded": "Ru to 3 Ru; C to 2 Ru; H to 1 Ru"}}, "at_the_top": {"bonds_to_the_slab_Å": {"Ru1–Ru(s)": [2.4, 2.44, 2.66], "C2–Ru(s)": [2.15]}, "own_bonds_Å": {"C2–H4": 1.16, "C2–C5": 1.53, "Ru1–C9": 1.88, "C9–O10": 1.16}, "bader_charge_e": -0.33, "bader_charges_e": {"Ru1": 0.21, "C2": -0.24, "C5": 0.01, "C9": 0.83, "O10": -1.12}, "work_function_eV": {"clean": 5.3, "with_it": 4.92}, "d_band_centre_of_the_bonded_atoms_when_clean_eV": -1.46, "largest_move_of_a_slab_atom_Å": 0.15, "wavenumbers_cm-1": "71i 35 54 90 94 101 158 180 229 269 384 399 414 461 572 858 942 980 1125 1153 1318 1364 1377 1441 1913 2344 2609 2680 2922 2996", "structure_Å": "Ru1 0.00 0.00 1.88; C2 -0.31 2.76 1.99; H3 -0.82 2.04 2.67; H4 -1.14 3.56 1.97; C5 0.89 3.38 2.70; H6 0.60 3.90 3.63; H7 1.66 2.63 2.93; H8 1.41 4.18 2.10; C9 -0.01 -1.49 3.03; O10 -0.02 -2.46 3.67; Ru(s) -1.41 -0.63 0.05; Ru(s) 1.49 -0.63 0.06; Ru(s) 0.04 1.91 0.04"}}, "run_times": ["a search for a fragment's poses with the learned potential PET-MAD (74 atoms): 213 s on 16 vCPUs (AMD EPYC).", "a search for a step's saddles with the learned potential PET-MAD, 2 runs (74 atoms): 1,211 to 1,474 s each on 16 vCPUs (AMD EPYC).", "rev-vdW-DF2 search for a saddle and its ends in our DFT code, with the learned potential PET-MAD choosing the steps, 2 runs (74 atoms): 636 to 846 s each on 16 vCPUs (AMD EPYC).", "rev-vdW-DF2 relaxation of a slab in our DFT code (64 atoms): 29 s on 16 vCPUs (AMD EPYC).", "rev-vdW-DF2 single point on a slab in our DFT code, with a search for lower electronic states, 3 runs (64 to 74 atoms): 18 to 319 s each on 16 vCPUs (AMD EPYC).", "r²SCAN+rVV10 single point on a slab in our DFT code, with a search for lower electronic states, 2 runs (64 to 74 atoms): 115 to 139 s each on 16 vCPUs (AMD EPYC).", "optB88-vdW single point on a slab in our DFT code, with a search for lower electronic states, 2 runs (64 to 74 atoms): 35 to 52 s each on 16 vCPUs (AMD EPYC).", "RPBE single point on a slab in our DFT code, with a search for lower electronic states, 2 runs (64 to 74 atoms): 31 to 44 s each on 16 vCPUs (AMD EPYC).", "searches for saddles and their ends with a learned potential, and not DFT (74 atoms): 34 s on one shared H100.", "rev-vdW-DF2 force constants of an adsorbate by finite differences in our DFT code, 2 runs (74 atoms): 382 to 405 s each on 16 vCPUs (AMD EPYC)."]}